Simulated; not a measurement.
{"formula": "TbPtSb", "space_group": "F-43m", "property": "point defect", "of": {"defect": "C on Sb's site"}, "method": {"name": "HSE06 supercell at one k-point, with the atoms held where r²SCAN left them after a search in PBEsol, and corrected for its size", "program": "VASP 6.6.1, with our DFT code for the band gap and the permittivities, and pydefect 0.10.1 for the correction"}, "notes": ["This method can miss carriers that trap themselves on low-spin Co in its oxides, so it may miss one on Pt here, and a shallow level may in truth be deep.", "Only the nearest neighbours are listed, so longer bonds may be left out.", "A shallow level's depth isn't the hybrid's own, since the model takes its mass and permittivity from the study in r²SCAN.", "The remaining notes are on the crystal's structure and ground state.", "Tb is calculated as trivalent, with its 4f electrons held in the core, so their moment and levels are left out. Its PAW file is pslibrary's, regenerated with an added f projector that was set by agreement with VASP.", "The ground state's band edges weren't searched for again with spin–orbit coupling, so its gap with that may be too wide. The ground state's two gaps alone don't show whether spin–orbit coupling has inverted the bands.", "With spin–orbit coupling a gap in r²SCAN is usually too narrow, unless the bands are inverted, so it needn't be nearer the real one than the gap without.", "The ground state's values with spin–orbit coupling are our DFT code's without it, plus the changes that VASP finds in r²SCAN, since our DFT code can't add it with our PAW files that hold 4f electrons in the core."], "caution": "Some of these results are doubtful; see the notes after them.", "structure": {"cell": {"a": 6.59}, "sites": [["Tb", "4a", 0, 0, 0], ["Pt", "4c", 0.25, 0.25, 0.25], ["Sb", "4b", 0.5, 0.5, 0.5]], "relaxed_in": "r²SCAN", "starting_structure": "a calculated one from the Materials Project"}, "values": {"host_band_gap_eV": 0.81, "stable_charges": [0, -1], "transition_levels": [{"charges": "0/-1", "above_valence_band_eV": 0.01, "below_conduction_band_eV": 0.8, "kind": "shallow acceptor"}]}, "ground_state": {"method": "r²SCAN", "program": "our DFT code", "energy_above_hull_meV_per_atom": 0, "magnetic_order_without_4f_moments": "none"}, "notes_on_the_results": {"notes": ["Charges from +1 to −1 were calculated, in a supercell of 48 atoms whose images lie 11.4 Å apart. There, at one mean-value k-point, away from Γ, VASP relaxed ten defect structures with PBEsol, and then, with r²SCAN, the best at each charge that the defect held. A relaxation stops, often at its first step in the second functional, once it is predicted to gain under 4 meV more in the first or 8 meV in the second, and that gain is counted. One that runs out of steps may have up to 50 meV left. The size correction (after Kumagai and Oba) uses a static permittivity of 19.3. Across a direct gap of only 0.47 eV that permittivity may be too large, and so the correction too small.", "VASP then ran HSE06 on two of the defect's structures and on the perfect cell, with the atoms held. Those are the states that were stable in r²SCAN or might become so, and the hybrid hasn't tested any other charge. The valence-band top is the perfect cell's highest level, moved by r²SCAN's step from its k-point to the true top, and the gap of 0.8 eV is HSE06's by our DFT code. These values leave out spin–orbit coupling, which narrows the ground state's gap by 0.24 eV. The 4f electrons of Tb are held in the core, so any band edge, level or trapping that they would bring is left out.", "As the Fermi level rises through the gap, the defect's charge goes from 0 to −1. (0/−1) is shallow: no deeper state of its hole was found, and a hydrogen-like model with a calculated band mass of 0.33 free-electron masses binds it by roughly 0.012 eV. No positive state was found to be stable in the gap.", "Counting from the valence-band top, the study from r²SCAN's energies, in the same gap, has (0/−1) shallow, about 0.012 eV from the valence-band top by a hydrogen-like model.", "At a charge of −1, it has 4 Pt at 2.82 to 3.19 Å and 6 Tb at 2.98 to 3.28 Å, where Sb had 4 Pt at 2.85 Å and 6 Tb at 3.29 Å.", "The remaining notes are on the crystal's structure and ground state.", "Without spin–orbit coupling, a narrow gap in r²SCAN of a compound of Sb, Te, Hg or Tl can be too wide as well as too narrow."], "on_the_method": {"known_error": "Only two deep acceptors' levels were checked, which were 0.06 and 0.13 eV deeper than measured."}}, "run_times": {"this_property": ["Our DFT code, r²SCAN single point (3 atoms, 5×5×5 k-mesh): 4 s on 4 vCPUs (Intel Xeon).", "Our DFT code, HSE06 single point (3 atoms, 6×6×6 k-mesh): 20 s on 16 vCPUs (Intel Xeon).", "Our DFT code, r²SCAN single point with band energies (3 atoms, 7×7×7 k-mesh, bands at 4 k-points): 6 s on 4 vCPUs (Intel Xeon).", "Our DFT code, r²SCAN DFPT Γ-point phonons, permittivity and Born charges with their ground state (3 atoms, 8×8×8 k-mesh, 10×10×10 non-uniform k-mesh for the field's response in a reduced basis): 2.0 min on 4 vCPUs (AMD EPYC).", "pydefect, finite-size charge corrections, 9 runs: 2 s each on 4 vCPUs, summing to 18 s.", "Its runs, timed or not, include those on the perfect crystal, and the semilocal search for the defect's structures."]}}